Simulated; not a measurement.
{"series": "H that leaves one passivated site, to end in a nearby bond (at H121, a dangling bond on Si, backed by three Si (a centre of the Pb family)) in a stack of SiO₂ on strained Si₀.₇₅Ge₀.₂₅(110), by the charge", "what_changes": "the charge", "about": "These values are gathered from the members' own records, and the series may have further members that aren't given here. A pair of members is compared in the methods that have both. The methods disagree on it if two put it in opposite orders, each by more than any stated margin, and it's otherwise too close to tell if one is within that margin. Signs are counted likewise. A percentage is null where the mean size is within the margin. Agreement between methods doesn't show that they're right.", "quantities": [{"quantity": "the reverse barrier, in eV", "methods_and_checks": ["Plane-wave PAW DFT, with waves that fade out about a cutoff of 510 eV and end at 561, the one k-point (¼, ¼, ¼) and 0.01 eV of Gaussian smearing. A learned potential proposed each route, and r²SCAN and HSE06 each relaxed its ends and its elastic band, unless a member's note says otherwise. The other hybrids are single points on HSE06's path, and the other functionals on r²SCAN's. Each member has its own lowest route, so the partner atoms can differ, as well as what the series changes. A route has a start and an end. Each is this route's own local minimum, with the reactants or the products side by side, and their lowest form can lie well under it. Against 10 measured activation energies of H₂'s reaction with dangling bonds and of the H's loss, with zero-point terms, HSE06 was 0.35 eV off on average (16% of their size). That missed our marks, but beat predicting no change between like cases. The others' mean misses were: HISS 0.36 eV (17%), r²SCAN 0.39 eV (18%). At the Si and Ge of a channel, its barriers counted from H₂ in the gas were on average 0.33 eV too low (21%), and its energies to free an H atom 0.48 eV too high (18%). Some of the measured barriers count from H₂ dissolved in the oxide, which could move that first error by 0.1 eV (6%) either way. Those are all in Si, SiGe, SiC or SiO₂, and no other material's, passivant's or step's energy was checked."], "members": [{"member": "no added charge", "note": "It breaks Si110–H232 and Si114–Si120. It forms Si114–H232 and Si120–H232.", "HSE06": 0.82, "HISS": 0.94, "r²SCAN": 0.78, "RPBE": 0.69}, {"member": "+1", "note": "It breaks Si110–H232 and Si114–Si120. It forms Si114–H232 and Si120–H232.", "HSE06": 0.73, "HISS": 0.89, "r²SCAN": 0.69}], "agreement": {"margin": 0.05, "all methods": {"on_each_member's_sign": {"agree": 2, "disagree": 0}, "on_each_pair's_order": {"agree": 0, "disagree": 0, "too_close_to_tell": 1}}, "HISS against HSE06": {"on_each_member's_sign": {"agree": 2, "disagree": 0}, "on_each_pair's_order": {"agree": 0, "disagree": 0, "too_close_to_tell": 1}, "mean_difference": 0.14, "mean_absolute_difference_as_percent_of_the_mean_size": 18.1, "mean_absolute_difference_in_changes_between_members_as_percent_of_their_mean_size": 44.4}, "r²SCAN against HSE06": {"on_each_member's_sign": {"agree": 2, "disagree": 0}, "on_each_pair's_order": {"agree": 1, "disagree": 0}, "mean_difference": -0.04, "mean_absolute_difference_as_percent_of_the_mean_size": 5.2, "mean_absolute_difference_in_changes_between_members_as_percent_of_their_mean_size": 0.0}}}, {"quantity": "the top's height over the separated reactants, with the site neutral, any molecule in the gas and any carrier at the band edge of Si₀.₇₅Ge₀.₂₅, in eV", "methods_and_checks": ["Plane-wave PAW DFT, with waves that fade out about a cutoff of 510 eV and end at 561, the one k-point (¼, ¼, ¼) and 0.01 eV of Gaussian smearing. A learned potential proposed each route, and r²SCAN and HSE06 each relaxed its ends and its elastic band, unless a member's note says otherwise. The other hybrids are single points on HSE06's path, and the other functionals on r²SCAN's. Each member has its own lowest route, so the partner atoms can differ, as well as what the series changes. A route has a start and an end. Each is this route's own local minimum, with the reactants or the products side by side, and their lowest form can lie well under it. Against 10 measured activation energies of H₂'s reaction with dangling bonds and of the H's loss, with zero-point terms, HSE06 was 0.35 eV off on average (16% of their size). That missed our marks, but beat predicting no change between like cases. The others' mean misses were: HISS 0.36 eV (17%), r²SCAN 0.39 eV (18%). At the Si and Ge of a channel, its barriers counted from H₂ in the gas were on average 0.33 eV too low (21%), and its energies to free an H atom 0.48 eV too high (18%). Some of the measured barriers count from H₂ dissolved in the oxide, which could move that first error by 0.1 eV (6%) either way. Those are all in Si, SiGe, SiC or SiO₂, and no other material's, passivant's or step's energy was checked."], "members": [{"member": "no added charge", "note": "It breaks Si110–H232 and Si114–Si120. It forms Si114–H232 and Si120–H232.", "HSE06": 2.67, "HISS": 2.95, "r²SCAN": 2.54, "RPBE": 2.41}, {"member": "+1", "note": "It breaks Si110–H232 and Si114–Si120. It forms Si114–H232 and Si120–H232.", "HSE06": 2.73, "HISS": 2.78, "r²SCAN": 2.77}], "agreement": {"margin": 0.05, "all methods": {"on_each_member's_sign": {"agree": 2, "disagree": 0}, "on_each_pair's_order": {"agree": 0, "disagree": 1}}, "HISS against HSE06": {"on_each_member's_sign": {"agree": 2, "disagree": 0}, "on_each_pair's_order": {"agree": 0, "disagree": 1}, "mean_difference": 0.165, "mean_absolute_difference_as_percent_of_the_mean_size": 6.1, "mean_absolute_difference_in_changes_between_members_as_percent_of_their_mean_size": 383.3}, "r²SCAN against HSE06": {"on_each_member's_sign": {"agree": 2, "disagree": 0}, "on_each_pair's_order": {"agree": 1, "disagree": 0}, "mean_difference": -0.045, "mean_absolute_difference_as_percent_of_the_mean_size": 3.1, "mean_absolute_difference_in_changes_between_members_as_percent_of_their_mean_size": 283.3}}}]}